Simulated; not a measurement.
{"formula": "CsSc2Br6", "space_group": "C2/m", "property": "magnetic ground state among collinear orders", "method": {"name": "r²SCAN+rVV10", "program": "dft", "known_error": "On insulators without a U in our tests, it told rightly whether a magnet has a net moment or is an antiferromagnet in 124 of 135, missed measured ordered moments by 0.4 μB on average, and gave an order to 9 of 22 that really have none. Its competing phases and elements may have used any of our builds. Put on one zero, their energies agreed within 0.13 meV per atom in nine of ten, but about one magnetic run in fifty ended in another state."}, "notes": ["The moments are spins alone, and a site's is that within a sphere whose radius is about 0.4 of its atom's shortest bond.", "Without a U, the gap in r²SCAN+rVV10 of a compound with moments on an open d shell can be several times too narrow."], "caution": "Some of these results are doubtful; see the notes after them.", "structure": {"cell": {"a": 6.8, "b": 11.551, "c": 8.437, "beta": 93.12}, "sites": [["Cs", "2a", 0, 0, 0], ["Sc", "4h", 0, 0.3486, 0.5], ["Br", "4i", 0.3724, 0, 0.7086], ["Br", "8j", 0.164, 0.1761, 0.3235]], "relaxed_in": "r²SCAN+rVV10", "starting_structure": "a calculated one from the Alexandria database"}, "values": {"magnetic_order": "antiferromagnetic", "kind_of_order_is_decided_in_this_method": true, "net_moment_μB_per_formula_unit": 0.0, "site_moments_μB": {"Sc": [0.33, -0.33]}, "list_of_orders": [{"order": "the ground state's order (spins opposed in 2/3 of the Sc–Sc pairs at 3.92 Å and all at 8.37 Å)", "energy_meV_per_magnetic_atom": -12.3}, {"order": "spins opposed in 2/3 of the Sc–Sc pairs at 3.92 Å and none at 8.37 Å", "energy_meV_per_magnetic_atom": -12.2}, {"order": "parallel spins", "energy_meV_per_magnetic_atom": 0}, {"order": "spins opposed in none of the Sc–Sc pairs at 3.92 Å and all at 8.37 Å", "energy_meV_per_magnetic_atom": 0.2}]}, "ground_state": {"method": "r²SCAN+rVV10", "program": "dft", "energy_above_hull_meV_per_atom": 41}, "notes_on_the_results": {"notes": ["By their coarse meshes of k-points, the list's energies can be several meV off.", "The crystal's relaxation began in space group P-31m with 9 atoms in the primitive cell, and didn't keep that symmetry.", "Spins are parallel out to 3.50 Å, and opposed in all of the Sc–Sc pairs at 4.09 Å.", "This is the lowest state found from 13 collinear starts. The list's distances and energies, per Sc, are from rougher runs with fewer k-points, on the structure to which parallel spins first relaxed. With the two compared states relaxed and with the full k-points, this state lies 1.2 meV per Sc below parallel spins. The list leaves out further states, from +5.6 up. In the list, the states at 0 and +0.2 are metals.", "The starting structure's symmetry leaves electrons in a partly filled degenerate level, which this order's lower symmetry splits. Parallel spins weren't found with the same distortion, so the small difference between the two may hold more than a coupling of the spins."]}}